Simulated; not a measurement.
{"formula": "La3CoAlS7", "space_group": "P6_3", "property": "orbital make-up of the electronic states", "method": {"name": "r²SCAN, with Löwdin's projections of the states", "program": "our DFT code", "known_error": "In our tests on 61 crystals, our DFT code and VASP agreed within 0.05 eV on a centre and 1 point on a share nine times in ten, but another choice of orbitals often changes a share by 10 to 60% of itself, and typically moves a centre by 0.1 eV, or by 0.3 for an early metal's d and 0.7 for a metal's p."}, "notes": ["Our DFT code projects the states on free atoms' orbitals, made orthogonal by Löwdin's method, and our own script averages over energy, so counts and shares are approximate.", "A shell's centre is the mean energy of the middle 80% of its filled states, over all its element's atoms, and its marks are the means around their 10% and 90% points. Its count includes its share of the bonds, so a formally empty shell has one too.", "Energies are from the valence-band top, and states are counted down to −12 eV, or −17 for La 5d, Al 3p and S 3p. A shell may have gaps between its marks, so its centre is a mean and needn't be a level. Weight in a distant band can pull a mark far out, and the centre too.", "The shares of the highest filled and the lowest empty state are means over any states that are degenerate with them. Those within 0.3 eV can differ, since a flatter band nearby can outweigh that state.", "The rest of the states lies in shells that aren't named, such as most elements' outer s, or in no orbital, as between the atoms. Most metals' empty p shells aren't projected on, so their neighbours' counts and shares take in part of that weight.", "The d shell of La is wide enough to take in part of the neighbours' states, so its weight in the filled states can be too high.", "The f shell of La is empty in the free atom, so its count is mixed in from other states, and its weight in the filled states depends much on the projection.", "The remaining notes are on the crystal's structure and ground state.", "r²SCAN can choose the wrong magnetic order, or give one to a crystal that really has none."], "caution": "The crystal's structure or ground state is in some doubt; see the notes after the results.", "values": {"filled_shells": {"La 5d": {"electrons_per_atom": 1.7, "centre_eV": null, "lower_mark_eV": null, "upper_mark_eV": -1.3}, "La 4f": {"electrons_per_atom": 0.2, "centre_eV": -1.71, "lower_mark_eV": -4.1, "upper_mark_eV": -0.6}, "Co 3d": {"electrons_per_atom": 7.4, "centre_eV": -2.47, "lower_mark_eV": -4.3, "upper_mark_eV": -0.3}, "Al 3p": {"electrons_per_atom": 1.6, "centre_eV": null, "lower_mark_eV": null, "upper_mark_eV": -2.2}, "S 3p": {"electrons_per_atom": 4.8, "centre_eV": -2.33, "lower_mark_eV": -4.3, "upper_mark_eV": -0.9}}, "shares_within_0.3_eV_of_the_valence_band_top_percent": {"S 3p": 52, "Co 3d": 40, "La 5d": 3, "La 4f": 2, "the rest": 3}, "shares_within_0.3_eV_of_the_conduction_band_bottom_percent": {"Co 3d": 83, "S 3p": 9, "La 5d": 3, "La 4f": 1, "the rest": 3}, "shares_of_the_highest_filled_state_percent": {"S 3p": 55, "Co 3d": 38, "La 5d": 3, "La 4f": 2, "the rest": 2}, "shares_of_the_lowest_empty_state_percent": {"Co 3d": 85, "S 3p": 7, "La 5d": 3, "La 4f": 1, "the rest": 4}}, "structure": {"cell": {"a": 10.153, "c": 6.127}, "sites": [["La", "6c", 0.1438, 0.3742, 0], ["Co", "2a", 0, 0, 0.292], ["Al", "2b", "1/3", "2/3", 0.4225], ["S", "2b", "1/3", "2/3", 0.7845], ["S", "6c", 0.0891, 0.2271, 0.5612], ["S", "6c", 0.1003, 0.5792, 0.2786]], "relaxed_in": "r²SCAN", "starting_structure": "a calculated one from the Materials Project"}, "ground_state": {"method": "r²SCAN", "program": "our DFT code", "energy_above_hull_meV_per_atom": 7, "magnetic_order": "antiferromagnetic"}, "notes_on_the_results": {"notes": ["Part of La 5d lies far down, among the s bands, which pull its lower mark down to −12.0 eV, and can pull its centre too, which comes out at −3.74 eV, so neither is given as a value.", "Part of Al 3p lies far down, among the s bands, which pull its lower mark down to −12.9 eV, and can pull its centre too, which comes out at −6.60 eV, so neither is given as a value.", "The remaining notes are on the crystal's structure and ground state.", "In its magnetic order, a distortion shifts atoms by up to 0.04 Å, which is averaged out in the structure that is given.", "Without a U, the gap in r²SCAN of a compound with moments on an open d shell can be several times too narrow."]}, "run_times": {"this_property": ["Our DFT code, r²SCAN single point with density of states (48 atoms, 48 k-points, 245-point k-mesh for the density of states, spin-polarised): 7.7 min on 16 vCPUs (AMD EPYC)."]}}